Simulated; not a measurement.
{"series": "Permittivity and gap: perovskite SrTiO₃ with n times 1 Ga for Ti and 1 F for O, in the lowest arrangement found, stress-free", "what_changes": "the share", "about": "These values are gathered from the members' own records, and the series may have further members that aren't given here. A pair of members is compared in the methods that have both. The methods disagree on it if two put it in opposite orders, each by more than any stated margin, and it's otherwise too close to tell if one is within that margin. Signs are counted likewise. A percentage is null where the mean size is within the margin. Agreement between methods doesn't show that they're right.", "quantities": [{"quantity": "1000 over the mean static permittivity", "methods_and_checks": [{"for": ["n = 0"], "about": "DFT in VASP at 0 K, in small ordered cells, from structures that the learned potential PET-MAD proposed. Each functional has its own relaxations. A ferroelectric cell's permittivity is that of one frozen domain. So a dopant or strain that makes it more polar can lower it here, and yet raise it at room temperature, by bringing the Curie point nearer. No such permittivity has a check against measurements. Of the checks against measurements that bear on such cells, r²SCAN+rVV10 passed 2 and missed 2, as the members' records say. Undoped SrTiO₃ is slightly ferroelectric here in r²SCAN+rVV10 and PBEsol, but not in the LDA, so a change that undoes this can raise its permittivity. The real crystal isn't polar even when cold, because of its ions' quantum motion, which is left out here."}, {"for": ["n = 1 in 8 formula units, Sr₈Ti₇GaO₂₃F", "n = 1 in 4 formula units, Sr₄Ti₃GaO₁₁F"], "about": "DFT in VASP at 0 K, in small ordered cells, from structures that the learned potential PET-MAD proposed. Each functional has its own relaxations. A ferroelectric cell's permittivity is that of one frozen domain. So a dopant or strain that makes it more polar can lower it here, and yet raise it at room temperature, by bringing the Curie point nearer. No such permittivity has a check against measurements. Of the checks against measurements that bear on such cells, r²SCAN+rVV10 passed 2 and missed 3, as the members' records say. It missed the check of changes with doping and alloying. A doped cell is one arrangement in one shape of cell, either of which can decide the sign of a change. Undoped SrTiO₃ is slightly ferroelectric here in r²SCAN+rVV10 and PBEsol, but not in the LDA, so a change that undoes this can raise its permittivity. The real crystal isn't polar even when cold, because of its ions' quantum motion, which is left out here."}], "members": [{"member": "n = 0", "note": "By formal charges, its ions' shifts give a polarisation in µC/cm² of 8.6 in r²SCAN+rVV10, 13.5 in PBEsol and 0 in the LDA. Its own record lists a doubt.", "r²SCAN+rVV10": 1.5, "PBEsol": 3.1, "LDA": 1.5}, {"member": "n = 1 in 8 formula units, Sr₈Ti₇GaO₂₃F", "note": "By formal charges, its ions' shifts give a polarisation in µC/cm² of 9.2 in r²SCAN+rVV10, 11.2 in PBEsol and 6 in the LDA. Its own record lists a doubt.", "r²SCAN+rVV10": 5.0, "PBEsol": 4.3, "LDA": 5.9}, {"member": "n = 1 in 4 formula units, Sr₄Ti₃GaO₁₁F", "note": "By formal charges, its ions' shifts give a polarisation in µC/cm² of 9.4 in r²SCAN+rVV10, 10.7 in PBEsol and 7.4 in the LDA. Its own record lists a doubt.", "r²SCAN+rVV10": 13.2, "PBEsol": 13.1, "LDA": 13.1}], "agreement": {"margin": 0.4, "all methods": {"on_each_member's_sign": {"agree": 3, "disagree": 0}, "on_each_pair's_order": {"agree": 3, "disagree": 0}}, "PBEsol against r²SCAN+rVV10": {"on_each_member's_sign": {"agree": 3, "disagree": 0}, "on_each_pair's_order": {"agree": 3, "disagree": 0}, "mean_difference": 0.267, "mean_absolute_difference_as_percent_of_the_mean_size": 12.2, "mean_absolute_difference_in_changes_between_members_as_percent_of_their_mean_size": 19.7}, "LDA against r²SCAN+rVV10": {"on_each_member's_sign": {"agree": 3, "disagree": 0}, "on_each_pair's_order": {"agree": 3, "disagree": 0}, "mean_difference": 0.267, "mean_absolute_difference_as_percent_of_the_mean_size": 5.1, "mean_absolute_difference_in_changes_between_members_as_percent_of_their_mean_size": 8.5}}}, {"quantity": "the permittivity between fields of ±1 MV/cm along the most polarisable axis", "methods_and_checks": [{"for": ["n = 0"], "about": "DFT in VASP at 0 K, in small ordered cells, from structures that the learned potential PET-MAD proposed. Each functional has its own relaxations. Of the checks against measurements that bear on such cells, r²SCAN+rVV10 passed none and missed 1, as the members' records say."}, {"for": ["n = 1 in 8 formula units, Sr₈Ti₇GaO₂₃F", "n = 1 in 4 formula units, Sr₄Ti₃GaO₁₁F"], "about": "DFT in VASP at 0 K, in small ordered cells, from structures that the learned potential PET-MAD proposed. Each functional has its own relaxations. Of the checks against measurements that bear on such cells, r²SCAN+rVV10 passed none and missed 1, as the members' records say. A doped cell is one arrangement in one shape of cell, either of which can decide the sign of a change."}], "members": [{"member": "n = 0", "note": "The field switches it in r²SCAN+rVV10 and PBEsol. Its own record lists a doubt.", "r²SCAN+rVV10": 239.0, "PBEsol": 267.0, "LDA": 195.0}, {"member": "n = 1 in 8 formula units, Sr₈Ti₇GaO₂₃F", "note": "Its own record lists a doubt.", "r²SCAN+rVV10": 143.0, "PBEsol": 156.0, "LDA": 117.0}, {"member": "n = 1 in 4 formula units, Sr₄Ti₃GaO₁₁F", "note": "Its own record lists a doubt.", "r²SCAN+rVV10": 75.2, "PBEsol": 78.3, "LDA": 64.7}], "agreement": {"margin": 5.8, "all methods": {"on_each_member's_sign": {"agree": 3, "disagree": 0}, "on_each_pair's_order": {"agree": 3, "disagree": 0}}, "PBEsol against r²SCAN+rVV10": {"on_each_member's_sign": {"agree": 3, "disagree": 0}, "on_each_pair's_order": {"agree": 3, "disagree": 0}, "mean_difference": 14.7, "mean_absolute_difference_as_percent_of_the_mean_size": 9.6, "mean_absolute_difference_in_changes_between_members_as_percent_of_their_mean_size": 15.2}, "LDA against r²SCAN+rVV10": {"on_each_member's_sign": {"agree": 3, "disagree": 0}, "on_each_pair's_order": {"agree": 3, "disagree": 0}, "mean_difference": -26.8, "mean_absolute_difference_as_percent_of_the_mean_size": 17.6, "mean_absolute_difference_in_changes_between_members_as_percent_of_their_mean_size": 20.5}}}, {"quantity": "the gap, in eV", "methods_and_checks": [{"for": ["n = 0"], "about": "DFT in VASP at 0 K, in small ordered cells, from structures that the learned potential PET-MAD proposed. Each functional has its own relaxations, but for the hybrids and any G₀W₀, which are on the r²SCAN+rVV10 structures. Of the checks against measurements that bear on such cells, HSE06 passed 1 and missed none, as the members' records say."}, {"for": ["n = 1 in 8 formula units, Sr₈Ti₇GaO₂₃F", "n = 1 in 4 formula units, Sr₄Ti₃GaO₁₁F"], "about": "DFT in VASP at 0 K, in small ordered cells, from structures that the learned potential PET-MAD proposed. Each functional has its own relaxations, but for the hybrids and any G₀W₀, which are on the r²SCAN+rVV10 structures. Of the checks against measurements that bear on such cells, HSE06 passed 1 and missed none, as the members' records say. A doped cell is one arrangement in one shape of cell, either of which can decide the sign of a change."}], "members": [{"member": "n = 0", "note": "Its own record lists a doubt.", "r²SCAN+rVV10": 2.38, "PBEsol": 2.12, "LDA": 1.98, "HSE06": 3.49, "dielectric-dependent hybrid": 3.42}, {"member": "n = 1 in 8 formula units, Sr₈Ti₇GaO₂₃F", "note": "Its own record lists a doubt.", "r²SCAN+rVV10": 2.27, "PBEsol": 1.91, "LDA": 1.91, "HSE06": 3.4, "dielectric-dependent hybrid": 3.45}, {"member": "n = 1 in 4 formula units, Sr₄Ti₃GaO₁₁F", "note": "Its own record lists a doubt.", "r²SCAN+rVV10": 2.29, "PBEsol": 1.97, "LDA": 1.89, "HSE06": 3.43, "dielectric-dependent hybrid": 3.61}], "agreement": {"margin": 0.02, "all methods": {"on_each_member's_sign": {"agree": 3, "disagree": 0}, "on_each_pair's_order": {"agree": 0, "disagree": 2, "too_close_to_tell": 1}}, "PBEsol against r²SCAN+rVV10": {"on_each_member's_sign": {"agree": 3, "disagree": 0}, "on_each_pair's_order": {"agree": 2, "disagree": 0, "too_close_to_tell": 1}, "mean_difference": -0.313, "mean_absolute_difference_as_percent_of_the_mean_size": 13.5, "mean_absolute_difference_in_changes_between_members_as_percent_of_their_mean_size": 90.9}, "LDA against r²SCAN+rVV10": {"on_each_member's_sign": {"agree": 3, "disagree": 0}, "on_each_pair's_order": {"agree": 2, "disagree": 0, "too_close_to_tell": 1}, "mean_difference": -0.387, "mean_absolute_difference_as_percent_of_the_mean_size": 16.7, "mean_absolute_difference_in_changes_between_members_as_percent_of_their_mean_size": 36.4}, "HSE06 against r²SCAN+rVV10": {"on_each_member's_sign": {"agree": 3, "disagree": 0}, "on_each_pair's_order": {"agree": 2, "disagree": 0, "too_close_to_tell": 1}, "mean_difference": 1.13, "mean_absolute_difference_as_percent_of_the_mean_size": 48.7, "mean_absolute_difference_in_changes_between_members_as_percent_of_their_mean_size": 27.3}, "dielectric-dependent hybrid against r²SCAN+rVV10": {"on_each_member's_sign": {"agree": 3, "disagree": 0}, "on_each_pair's_order": {"agree": 0, "disagree": 2, "too_close_to_tell": 1}, "mean_difference": 1.18, "mean_absolute_difference_as_percent_of_the_mean_size": 51.0, "mean_absolute_difference_in_changes_between_members_as_percent_of_their_mean_size": 254.5}}}]}